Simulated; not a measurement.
{"step": "AlH(N(CH3)2)2* → Al(N(CH3)2)2* + H*", "face": "γ-TiAl(110)", "about": "Part of a network of reactions for the thermal atomic layer deposition of TiAl on itself. The slab was cut from the crystal at rev-vdW-DF2's lattice (a = 2.808, c = 4.064 Å), and is 8.4 Å thick, with its lowest 57% of atoms held and Al outermost. Its indices are those of the usual four-atom cell, whose a is √2 times that one. In rev-vdW-DF2 it had the lowest surface energy, by only 1 to 3%, of 8 endings of 5 low-index faces that aren't polar, each in its smallest cell, at chemical potentials midway between those of the film's equilibria with its two neighbouring solids. In rev-vdW-DF2's tests of this slab with Cl, CO and an adatom, a finer k-mesh than the energies' moved an energy of adsorption by up to 0.02 eV (1.3%), a wider cell (where the site was the same) by 0.02 eV (1.4%), and more held layers by 0.09 eV (6.0%), where the percentages are of those energies' mean size. The film is taken to be this form of the crystal, though it may grow in another, or be amorphous. The clean slab has no moment in rev-vdW-DF2, but r²SCAN+rVV10 has a magnetic state that is 5 meV an atom lower, which isn't used.", "method": "Plane-wave PAW DFT in our DFT code. rev-vdW-DF2 made the structures and vibrations, from starts that learned potentials proposed, and r²SCAN+rVV10, optB88-vdW and RPBE are single points on those structures. optB88-vdW is close kin to rev-vdW-DF2, so their agreement shows little, and RPBE has no dispersion, so it binds large fragments too weakly. A star marks what is adsorbed. Each fragment is alone in its cell on a clean face, where a film that grows is crowded and rough. Energies are electronic, with no zero-point energy unless they say so. The slab is Al48Ti36, with its lowest 48 atoms held, in a cell of 1.37 nm² by 25 Å, with a dipole correction. Its k-mesh is 2×2 shifted for structures and 3×3 for energies, which are extrapolated from a Gaussian smearing of 0.2 eV. Each energy had a search for lower electronic states. rev-vdW-DF2's also tested for a magnet, and the other methods have spin only where it found one. Wavenumbers are with the slab held still, so by the reduced mass the stretch of a bond to one of its atoms is too low, by up to about half where that atom is much the lighter. Reactants and products are each at their lowest found, and apart, from runs that aren't among those timed here. Free molecules and solids were relaxed in rev-vdW-DF2 too, in cells and meshes of their own, and each method has one cutoff for them and the slab. Atoms count as bonded within 1.22 times the sum of their covalent radii plus 0.1 Å, and hollows of different stacking aren't told apart.", "search": "The learned potential PET-MAD began 18 scans and 40 guesses with the bonds half made, and refined the lowest, which it also tried at 24 other places. Another learned potential climbed from 32 copies of the lowest tops. DFT tried 2 of the lowest paths, and a lower one may exist. Moves between sites and conformers are taken to be faster than the step. One calculator jumped between all these structures, which is the likely cause of any warning on its trajectory's energy.", "known_errors": ["Against 15 barriers of small molecules on Ru, Rh, Ir and NiAl, derived from measurements (three are those of functionals that match molecular beams, one of them RPBE), the mean absolute error was 0.41 eV (46% of the mean size) in rev-vdW-DF2, 0.50 (55%) in r²SCAN+rVV10, 0.35 (39%) in optB88-vdW and 0.16 (18%) in RPBE. On average rev-vdW-DF2 put the 7 from the gas 0.56 eV (77%) too low, the 5 splittings on the surface 0.29 eV (31%) too low and the 3 recombinations 0.28 eV (22%) too high. In rev-vdW-DF2, 29 differences between them of over 0.2 eV (0.87 on average) were 58% off, and 86% had the right sign. So rev-vdW-DF2 missed our pass mark (0.2 eV and 25%, with differences under 50% off and 85% right in sign). RPBE met it. Trends between faces are barely tested. No measured case had a halogen, a precursor or a large ligand, or was on Mo or a silicide.", "In all 26 whole reactions that were checked against tabulated enthalpies (of metal halides, carbonyls and RuO₄), all four methods put the way from the gaseous precursor to the film too far uphill, by a mean 1.6 to 1.9 eV a molecule (47% to 57% of the mean size). Their spread doesn't show this error, and how it's shared among the steps is unknown.", "A random 162 steps were searched again on PET-MAD alone, about three times as hard and from another seed. In rev-vdW-DF2 its top was over 0.1 eV lower (about 14% of a typical barrier) in 24, and that much higher in 11. Only 10 of the lower ones were converged saddles that lead to the products, and those were at most 0.5 eV lower.", "As a test of the program alone, VASP made r²SCAN+rVV10 single points on the same structures for 1099 steps of smaller fragments without spin. Its barriers differed from our DFT code's by a mean 0.004 eV (0.6% of their mean size), and by at most 0.03."], "outcome": "The top is a saddle that was converged on DFT's forces, with a negative curvature along its mode. DFT relaxations from its two sides gave the structures before and after it. Those could stop at 0.05 eV/Å, so either may be a shelf and no true minimum.", "top_above_the_reactants_eV": {"rev-vdW-DF2": 0.24, "r²SCAN+rVV10": 0.29, "optB88-vdW": 0.3, "RPBE": 0.29, "range": "0.06 eV, 21% of their mean size (0.06 eV without RPBE)"}, "top_above_the_free_molecule_eV": {"rev-vdW-DF2": -2.62, "r²SCAN+rVV10": -2.86, "optB88-vdW": -2.56, "RPBE": -1.34, "range": "1.52 eV, 65% of their mean size (0.30 eV without RPBE)", "signs": "agree"}, "reaction_energy_eV": {"rev-vdW-DF2": -0.36, "r²SCAN+rVV10": -0.36, "optB88-vdW": -0.31, "RPBE": -0.31, "range": "0.05 eV, 15% of their mean size (0.05 eV without RPBE)", "signs": "agree"}, "rates": {"about": "By transition-state theory, at kT/h over the highest in free energy of the top and the two sides, with no tunnelling, diffusion or count of equivalent paths. Where two fragments meet, a constant is per site, and is to be multiplied by both coverages. The adsorbate's atoms vibrate harmonically on a rigid slab, with imaginary modes and those under 50 cm⁻¹ raised to that, which understates the entropy of what is loosely bound.", "°C": [200, 300, 400], "forward": {"rev-vdW-DF2_zero_point_change_to_the_top_eV": -0.1, "rev-vdW-DF2_prefactor_over_the_top_at_300_°C_per_s": "4.1e+13", "log10_rate_constant_per_s": {"rev-vdW-DF2": [12.0, 12.4, 12.6], "r²SCAN+rVV10": [11.4, 11.9, 12.2], "optB88-vdW": [11.3, 11.8, 12.2], "RPBE": [11.4, 11.9, 12.2], "range": [0.7, 0.6, 0.4], "range_without_RPBE": [0.7, 0.6, 0.4]}}, "backward": {"rev-vdW-DF2_zero_point_change_to_the_top_eV": -0.07, "rev-vdW-DF2_prefactor_over_the_top_at_300_°C_per_s": "2.1e+13", "log10_rate_constant_per_s": {"rev-vdW-DF2": [7.6, 8.6, 9.4], "r²SCAN+rVV10": [7.0, 8.2, 9.0], "optB88-vdW": [7.5, 8.6, 9.3], "RPBE": [7.5, 8.5, 9.3], "range": [0.6, 0.4, 0.4], "range_without_RPBE": [0.6, 0.4, 0.4]}}, "from_the_gas": {"about": "Of an ideal gas that is trapped at every collision, and then either leaves or takes this step, on 15 sites a nm².", "collisions_per_site_and_s_at_10_Pa": [7500.0, 6800.0, 6300.0], "log10_chance_per_collision": {"rev-vdW-DF2": [0.0, 0.0, 0.0], "r²SCAN+rVV10": [0.0, 0.0, 0.0], "optB88-vdW": [0.0, 0.0, 0.0], "RPBE": [0.0, 0.0, 0.0], "range": [0.0, 0.0, 0.0], "range_without_RPBE": [0.0, 0.0, 0.0]}}}, "in_rev-vdW-DF2": {"apart": {"AlH(N(CH3)2)2*": "Al to 4 Al and 1 Ti; N to 1 Al (×2); H to 1 Al", "Al(N(CH3)2)2*": "Al to 4 Al and 1 Ti; N to 1 Al (×2)", "H*": "H to 1 Al and 2 Ti"}, "along_the_path": {"before": {"eV_against_the_top_on_the_structures_mesh": -0.12, "parting_Al1–H20_Å": 1.78, "bonded": "Al to 2 Al and 2 Ti; N to 1 Al (×2); H to 1 Ti"}, "top": {"eV_against_the_top_on_the_structures_mesh": 0.0, "parting_Al1–H20_Å": 2.21, "bonded": "Al to 2 Al and 2 Ti; N to 1 Al (×2); H to 1 Al and 1 Ti"}, "after": {"eV_against_the_top_on_the_structures_mesh": -0.42, "parting_Al1–H20_Å": 3.7, "bonded": "Al to 2 Al and 2 Ti; N to 1 Al (×2); H to 1 Al and 2 Ti"}}, "at_the_top": {"bonds_to_the_slab_Å": {"Al1–Al(s)": [2.57, 2.6], "Al1–Ti(s)": [2.64, 2.88], "N6–Al(s)": [2.11], "N15–Al(s)": [2.12], "H20–Al(s)": [1.9], "H20–Ti(s)": [1.9]}, "own_bonds_Å": {"Al1–N6": 1.94, "C2–N6": 1.48, "N6–C7": 1.48, "Al1–N15": 1.94, "C11–N15": 1.48, "N15–C16": 1.48}, "bader_charge_e": -1.69, "bader_charges_e": {"Al1": 0.91, "C2": 0.3, "N6": -1.5, "C7": 0.31, "C11": 0.3, "N15": -1.5, "C16": 0.3}, "work_function_eV": {"clean": 4.29, "with_it": 3.32}, "d_band_centre_of_the_bonded_atoms_when_clean_eV": 1.13, "largest_move_of_a_slab_atom_Å": 0.42, "wavenumbers_cm-1": "568i 58 80 86 102 126 128 184 187 191 220 233 235 261 265 289 323 375 419 424 508 552 668 888 891 1017 1019 1075 1077 1092 1095 1132 1133 1200 1200 1233 1379 1382 1405 1409 1412 1416 1430 1433 1439 1440 1447 1454 2880 2886 2889 2891 2939 2943 2945 2947 2951 2956 2965 2969", "structure_Å": "Al1 0.00 0.00 1.19; C2 -1.85 -1.35 3.00; H3 -1.35 -1.24 3.98; H4 -1.43 -2.23 2.50; H5 -2.93 -1.54 3.18; N6 -1.66 -0.13 2.18; C7 -2.13 1.03 2.96; H8 -1.92 1.97 2.42; H9 -1.61 1.09 3.94; H10 -3.21 0.98 3.14; C11 2.10 1.02 2.98; H12 3.19 0.98 3.15; H13 1.59 1.06 3.96; H14 1.88 1.96 2.44; N15 1.65 -0.14 2.19; C16 1.88 -1.36 3.00; H17 1.38 -1.28 3.99; H18 2.96 -1.53 3.16; H19 1.47 -2.24 2.49; H20 -0.43 2.04 0.45; Ti(s) 0.00 -1.57 -1.22; Ti(s) -0.05 1.16 -1.18; Al(s) 2.36 -0.23 0.20; Al(s) -2.39 -0.29 0.21; Al(s) -2.18 2.58 -0.06"}}, "notes": ["No barrier was sought between the gas and its adsorbed state."], "run_times": ["a search for a fragment's poses with the learned potential PET-MAD (104 atoms): 986 s on 16 vCPUs (Intel Xeon).", "a search for a step's saddles with the learned potential PET-MAD (104 atoms): 1,322 s on 16 vCPUs (Intel Xeon).", "rev-vdW-DF2 search for a saddle and its ends in our DFT code, with the learned potential PET-MAD choosing the steps (104 atoms): 834 s on 16 vCPUs (Intel Xeon).", "rev-vdW-DF2 relaxation of a slab in our DFT code (84 atoms): 24 s on 16 vCPUs (AMD EPYC).", "rev-vdW-DF2 single point on a slab in our DFT code, with a search for lower electronic states, 3 runs (84 to 104 atoms): 22 to 434 s each on 16 vCPUs (AMD EPYC, Intel Xeon).", "r²SCAN+rVV10 single point on a slab in our DFT code, with a search for lower electronic states, 2 runs (84 to 104 atoms): 85 to 171 s each on 16 vCPUs (AMD EPYC).", "optB88-vdW single point on a slab in our DFT code, with a search for lower electronic states, 2 runs (84 to 104 atoms): 35 to 159 s each on 16 vCPUs (AMD EPYC, Intel Xeon).", "RPBE single point on a slab in our DFT code, with a search for lower electronic states, 2 runs (84 to 104 atoms): 26 to 50 s each on 16 vCPUs (AMD EPYC).", "searches for saddles and their ends with a learned potential, and not DFT (104 atoms): 13 s on one shared H100.", "rev-vdW-DF2 force constants of an adsorbate by finite differences in our DFT code, 4 runs (104 atoms): 371 to 1,791 s each on 16 vCPUs (AMD EPYC, Intel Xeon)."]}